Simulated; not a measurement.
{"formula": "Ca2AgUS5", "space_group": "Cmc2_1", "property": "magnetic ordering temperature, exchange couplings and magnons", "method": {"name": "r²SCAN fit to collinear orders' energies, with a classical Monte Carlo", "program": "The DFT code and UppASD 6.0.2", "known_error": "Our tests had too few crystals with such spins to give its error."}, "notes": ["These values belong to the calculated collinear order, which may well not be the real one, and another order would have others.", "The couplings are from the energies of collinear orders, with the relaxed crystal held. 10 runs were made, in cells of up to 36 atoms. The k-meshes have 24 to 81 points.", "The Curie–Weiss temperature is much rougher than an ordering temperature, and can have the wrong sign where couplings compete.", "With the same couplings, quantum spins S would have mean-field and Curie–Weiss temperatures (S + 1)/S times as large as these classical ones.", "The remaining notes are on the crystal's structure and ground state.", "A partly filled 5f shell has several states in r²SCAN, and a calculation can end in one that is up to 0.1 eV per atom above the lowest, with another gap and another ranking of the magnetic orders.", "The ground state's moments on uranium are the spins alone, without the orbital moments that spin–orbit coupling brings. The real moments on uranium, and their order, may be quite different, or they may vanish.", "r²SCAN puts the filled 5f levels of uranium too high and the empty ones too low, so the real gap may be much wider than r²SCAN's.", "With spin–orbit coupling a gap in r²SCAN is usually too narrow, so it needn't be nearer the real one than the gap without.", "r²SCAN can choose the wrong magnetic order, or give one to a crystal that really has none."], "caution": "Some of these results are doubtful; see the notes after them.", "values": {"neel_temperature_K": null}, "structure": {"cell": {"a": 4.016, "b": 16.84, "c": 12.711}, "sites": [["Ag", "4a", 0, 0.0773, 0], ["Ca", "4a", 0, 0.3936, 0.1209], ["Ca", "4a", 0, 0.4266, 0.7915], ["U", "4a", 0, 0.267, 0.4119], ["S", "4a", 0, 0.004, 0.1701], ["S", "4a", 0, 0.1143, 0.4454], ["S", "4a", 0, 0.2283, 0.0478], ["S", "4a", 0, 0.2515, 0.7762], ["S", "4a", 0, 0.4152, 0.3734]], "relaxed_in": "r²SCAN", "starting_structure": "a calculated one from the Alexandria database"}, "ground_state": {"method": "r²SCAN", "program": "dft", "energy_above_hull_meV_per_atom": 56, "magnetic_order": "antiferromagnetic"}, "notes_on_the_results": {"notes": ["Because of the f moments of U, none of the figures below is given as a value.", "They are fitted to E = −Σ J e·e over pairs of unit vectors, so a positive J favours parallel spins. There are 3 couplings, out to 8.7 Å, which take in those of longer bonds. The fit has no separate term for one bond within that reach, at 8.03 Å, so its coupling is either missing or taken in by others. The model lacks a coupling between spins two steps apart along a row of neighbours, at 8.0 Å, which no order in a merely doubled cell can show. The fit misses the energies by 0.01 meV per spin, where those energies span 4.5 meV per spin. The spins are U 1.0 μB, by the orders' net moments. Spin–orbit coupling is left out, and the functional describes the f moments of U badly, so what follows may be far from the truth.", "The chief couplings in meV, each with the first atom's number of such neighbours and how their spins lie: U–U −1.74 (2 at 4.02 Å, opposed), −0.45 (4 at 6.69 Å, half opposed), −0.06 (4 at 8.66 Å, half opposed).", "All of one atom's couplings add up to: U +3.49 meV. In such a sum each counts as positive where it favours this order. In the model, parallel spins lie 4.5 meV per spin above this order, with the structure held.", "Cooled in UppASD, the model ends in a spiral or canted state, 0.07 meV per spin below this order. That gain is 4.1% of the cooled state's energy. In that state the U–U pairs at 6.69 Å that are parallel in this order have a mean cosine of −0.14, and the U–U pairs at 6.69 Å that are opposed in this order have a mean cosine of −0.14.", "In a classical Monte Carlo (UppASD) the cooled state orders at 2.7 K, against 14 K in mean field. That state isn't the collinear order that was calculated. In one direction its order has next to no stiffness, since its layers or chains are hardly coupled or since couplings cancel, and a lone layer or chain of such spins never quite orders. So the Monte Carlo's figure is only an estimate: the temperature at which the order spreads across the finite sample that was simulated, or across one of its layers. Whether and where the real crystal orders would depend on its anisotropy and on quantum fluctuations, which are left out. The Curie–Weiss temperature is −21 K for these classical spins.", "The remaining notes are on the crystal's structure and ground state.", "Started from a learned potential's guess instead, DFT relaxes the crystal into another form, with space group Cmc2_1 and 25.72 Å³ per atom, which is 12 meV per atom lower, and which the energy above the hull doesn't count.", "The ground state's band edges weren't searched for again with spin–orbit coupling, so its gap with that may be too wide."]}, "run_times": {"this_property": ["r²SCAN single point, 10 runs (spin-polarised): from 14 s (18 atoms, 81 k-points) to 2.4 min (36 atoms, 24 k-points) on 16 vCPUs, summing to 9.5 min.", "UppASD, classical Heisenberg Monte Carlo temperature scan with the model's ground state (4 spins and 20 couplings per cell, supercells of some thousands of spins): 98 s on 16 vCPUs (AMD EPYC).", "Together these used 3.0 vCPU-hours."]}}